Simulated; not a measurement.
{"formula": "VCuSn4", "space_group": "P4/mcc", "property": "Mössbauer parameters", "of": {"nucleus": "119Sn"}, "method": {"name": "r²SCAN", "program": "dft", "known_error": "In our tests its isomer shifts missed 27 measured ones by 0.12 mm/s on average, and its splittings were typically a quarter off, and too large for tin(II)."}, "notes": ["The parameters are for atoms at rest. Velocities are for the γ ray of 23.87 keV. The splitting has the sign of eQVzz, for the excited level's tabulated quadrupole moment Q of −132 mb (Stone, IAEA, INDC(NDS)-0833, 2021).", "The hyperfine field rests on the calculated magnetic order, leaves out its orbital and dipolar parts, and isn't given as a value. At Sb in Pd₂MnSb it was 15% too large (Phys. Rev. C 13, OSTI 7362589).", "The isomer shift is against CaSnO₃ or SnO₂, from the density at the nucleus by a straight line that is fitted to the measured shifts of 27 sites. How well it ranks similar crystals hasn't been tested.", "Spin–orbit coupling is left out, which can move the gradients at and beside Sn. In our tests it moved some heavy elements' by next to nothing, and Bi's in Bi₂Se₃ by over half.", "The gradients are those of the magnetic state, whose order, uneven filling of the orbitals or slight distortion can give a site a gradient or an asymmetry that the structure's symmetry forbids.", "The remaining notes are on the crystal's structure and ground state.", "r²SCAN puts grey tin, the reference for Sn, about 0.1 eV per atom too far below white tin, the metal (against the real difference in Mehl et al., arXiv:2010.07168). So a metal's formation energy can be about 0.1 eV too high for each Sn atom, as our fit to measured intermetallics also finds, with a wide scatter. That changes its energy above the hull only where elemental Sn is a competing phase."], "caution": "The crystal's structure or ground state is in some doubt; see the notes after the results.", "values": {"sites": {"Sn": {"isomer_shift_mm_per_s": 2.32, "quadrupole_splitting_mm_per_s": 1.36, "Vzz_1e21_V_per_m2": -15.9, "asymmetry": 0.45, "Vzz_axis": "at right angles to c", "contact_hyperfine_field_T": null}}}, "structure": {"cell": {"a": 6.735, "c": 5.432}, "sites": [["V", "2a", 0, 0, 0.25], ["Cu", "2c", 0.5, 0.5, 0.25], ["Sn", "8m", 0.1568, 0.337, 0]], "relaxed_in": "r²SCAN", "starting_structure": "a calculated one from the Alexandria database"}, "ground_state": {"method": "r²SCAN", "program": "dft", "energy_above_hull_meV_per_atom": 115, "magnetic_order": "antiferromagnetic"}, "notes_on_the_results": {"notes": ["At Sn the calculation gives a contact hyperfine field of zero.", "By Löwdin's projections, Sn's valence shell holds 1.57 s and 2.63 p electrons, of which the p orbital along the axis of Vzz holds 1.00 electrons, and the two across it 0.81 each on average. These counts move charge from anions to cations, so they compare only between sites with like neighbours, and to about 0.03 electron. In our tests an imbalance of under 0.2 electron followed the gradient poorly. In a few test crystals an s electron was worth about +3.6 mm/s of shift, and a p electron −0.4.", "The remaining notes are on the crystal's structure and ground state.", "Only some starts reach its moments, and DFT often gives such a metal moments that the real one lacks, so this one's may not be real."]}, "run_times": {"this_property": ["r²SCAN single point with electric field gradients, 2 runs (12 atoms, spin-polarised): 39 s (360 k-points) and 87 s (768 k-points) on 16 vCPUs (AMD EPYC).", "r²SCAN single point (12 atoms, 360 k-points, spin-polarised): 62 s on 16 vCPUs (AMD EPYC).", "Together these used 50 vCPU-minutes."]}}